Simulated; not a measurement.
{"formula": "RuO2", "space_group": "P4_2/mnm", "property": "dilute substitutional solute", "of": {"solute": "Al"}, "method": {"name": "r²SCAN supercell, relaxed in a fixed cell and corrected for its strain", "program": "dft", "known_error": "In pure non-magnetic metals, plain r²SCAN missed 22 measured heats of solution by 0.13 eV on average and up to 0.5, 32 changes of volume by 0.6 Å³ and up to 3.8, with transition metals' the worst, and 18 bindings with a vacancy by 0.07 eV and up to 0.2, and all three heats at saturation were 0.3 to 0.7 eV too high; no compound was checked; no magnet was checked in this functional."}, "notes": ["One atom of Al took the place of one of Ru or O in an antiferromagnetic supercell of 72 atoms that repeats every 9.3 Å, and the atoms were relaxed in the fixed cell. Each of two unlike sites was calculated.", "No site between the atoms was calculated. Each relaxation kept its starting symmetry, so a lower form with less would have been missed. Zero-point motion and the entropy of vibrations are left out.", "The remaining notes are on the crystal's structure and ground state.", "Without a U, r²SCAN can turn an insulating oxide or halide with moments into a metal.", "r²SCAN can give a metal moments that are too large, or that the real one lacks, and can choose the wrong order."], "caution": "The crystal's structure or ground state is in some doubt; see the notes after the results.", "values": {"replaces": "Ru", "heat_of_solution_from_its_element_eV": -5.91, "chemical_potential_of_the_replaced_atom_for_that_heat_from_its_element_eV": -1.38, "heat_of_solution_at_saturation_eV": 0.71, "change_of_volume_Å3_per_solute_atom": -4.4}, "structure": {"cell": {"a": 4.497, "c": 3.111}, "sites": [["Ru", "2a", 0, 0, 0], ["O", "4f", 0.3045, 0.3045, 0]], "relaxed_in": "r²SCAN", "starting_structure": "a measured one from the Crystallography Open Database"}, "ground_state": {"method": "r²SCAN", "program": "dft", "energy_above_hull_meV_per_atom": 0, "magnetic_order": "antiferromagnetic"}, "notes_on_the_results": {"notes": ["Its heat of solution on Ru is −5.91 eV, counted from fcc Al (space group Fm-3m), so dissolving it gives off heat. That is for the growth of the host that favours the solute most, with a chemical potential, counted from the element at 0 K, of −1.38 eV for Ru, in equilibrium with O₂ gas at 1000 K and 1 bar. It would be −0.60 eV on O, in the growth that favours each. At saturation the heat on Ru is 0.71 eV, with chemical potentials, counted from the elements at 0 K, of −6.62 eV for Al and −1.38 eV for Ru, in equilibrium with O₂ gas at 1000 K and 1 bar and solid Al₂O₃ from the Materials Project. The higher that is, the less dissolves.", "Relaxing moves the nearest atoms: 6 O by 0.06 Å inwards on average. By the cell's stress and the host's bulk modulus, each atom of Al would shrink the crystal by 4.4 Å³, or 42% of a mean atom's volume. For the fixed cell's strain, 0.01 eV has been taken off its energy there. The Al has next to no moment.", "The remaining notes are on the crystal's structure and ground state.", "The ground state leaves out spin–orbit coupling, which is strong on Ru, and can change or remove the moments, and with them the order and any gap."]}, "run_times": {"this_property": ["Choice of a supercell: 2 s on 16 vCPUs (AMD EPYC).", "r²SCAN single point, 4 runs (spin-polarised): from 39 s (6 atoms, 2,520 k-points) to 6.5 min (72 atoms, 210 k-points) on 16 vCPUs, summing to 8.9 min.", "r²SCAN single point (72 atoms, 210 k-points, spin-polarised): 7.4 min on 32 vCPUs (AMD EPYC).", "r²SCAN relaxation in a fixed cell, 4 runs (72 atoms, 3×3×3 k-mesh, spin-polarised): from 75 s (6 steps) to 9.2 min (22 steps) on 16 vCPUs (AMD EPYC), summing to 14 min.", "Together these used 10 vCPU-hours.", "Its runs, timed or not, include those on the perfect crystal, but not any shared ones behind its elements' energies and its competing phases."]}}